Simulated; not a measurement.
{"formula": "LaMg2Rh2", "space_group": "P4/mbm", "property": "orbital make-up of the electronic states", "method": {"name": "r²SCAN, with Löwdin's projections of the states", "program": "our DFT code", "known_error": "In our tests on 61 crystals, our DFT code and VASP agreed within 0.05 eV on a centre and 1 point on a share nine times in ten, but another choice of orbitals often changes a share by 10 to 60% of itself, and typically moves a centre by 0.1 eV, or by 0.3 for an early metal's d and 0.7 for a metal's p."}, "notes": ["Our DFT code projects the states on free atoms' orbitals, made orthogonal by Löwdin's method, and our own script averages over energy, so counts and shares are approximate.", "A shell's centre is the mean energy of the middle 80% of its filled states, over all its element's atoms, and its marks are the means around their 10% and 90% points. Its count includes its share of the bonds, so a formally empty shell has one too.", "Energies are from the Fermi level, and states are counted down to −12 eV, or −17 for La 5d. A shell may have gaps between its marks, so its centre is a mean and needn't be a level. Weight in a distant band can pull a mark far out, and the centre too.", "Densities of states are of both spins, and are converged to about 5%, except beside narrow peaks and in dips. Those at the Fermi level are averaged over about 0.1 eV, so beside a steep edge they take in its tail.", "The rest of the states lies in shells that aren't named, such as most elements' outer s, or in no orbital, as between the atoms. Most metals' empty p shells aren't projected on, so their neighbours' counts and shares take in part of that weight.", "The d shell of La is wide enough to take in part of the neighbours' states, so its weight in the filled states and at the Fermi level can be too high.", "The f shell of La is empty in the free atom, so its count is mixed in from other states, and its weight in the filled states and at the Fermi level depends much on the projection."], "structure": {"cell": {"a": 7.686, "c": 3.168}, "sites": [["La", "2a", 0, 0, 0], ["Mg", "4h", 0.1296, 0.6296, 0.5], ["Rh", "4g", 0.3347, 0.8347, 0]], "relaxed_in": "r²SCAN", "starting_structure": "a calculated one from the Alexandria database"}, "values": {"filled_shells": {"La 5d": {"electrons_per_atom": 2.6, "centre_eV": -2.5, "lower_mark_eV": -4.1, "upper_mark_eV": -0.6}, "La 4f": {"electrons_per_atom": 0.3, "centre_eV": -1.76, "lower_mark_eV": -3.0, "upper_mark_eV": -0.6}, "Rh 4d": {"electrons_per_atom": 8.7, "centre_eV": -2.15, "lower_mark_eV": -3.4, "upper_mark_eV": -1.2}}, "states_at_the_fermi_level_per_eV_per_atom": 0.3, "mean_states_per_eV_per_atom_in_ranges_from_the_fermi_level": {"−1.5 to 0 eV": 0.73, "−0.3 to 0 eV": 0.31, "0 to 0.3 eV": 0.29, "0 to 1.5 eV": 0.45}, "shares_at_the_fermi_level_percent": {"La 5d": 35, "Rh 4d": 26, "La 4f": 3, "the rest": 36}, "states_at_the_fermi_level_per_eV_per_atom_of_its_element": {"La 5d": 0.52, "La 4f": 0.046, "Rh 4d": 0.19}}, "ground_state": {"method": "r²SCAN", "program": "our DFT code", "energy_above_hull_meV_per_atom": 46, "magnetic_order": "none"}, "notes_on_the_results": {"notes": ["Within 1.5 eV of the Fermi level the density of states, per eV and atom and averaged over about 0.1 eV, is highest (1.94) at the lower end of that range. Within 1.5 eV of the Fermi level it is lowest (0.28) at −0.60 eV."]}, "run_times": {"this_property": ["Our DFT code, r²SCAN single point with density of states (10 atoms, 275 k-points, 1,701-point k-mesh for the density of states): 20 s on 16 vCPUs (AMD EPYC)."]}}